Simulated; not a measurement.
{"formula": "Pr3NiGa10", "space_group": "Pmmm", "property": "orbital make-up of the electronic states", "method": {"name": "r²SCAN, with Löwdin's projections of the states", "program": "our DFT code", "known_error": "In our tests on 61 crystals, our DFT code and VASP agreed within 0.05 eV on a centre and 1 point on a share nine times in ten, but another choice of orbitals often changes a share by 10 to 60% of itself, and typically moves a centre by 0.1 eV, or by 0.3 for an early metal's d and 0.7 for a metal's p."}, "notes": ["Our DFT code projects the states on free atoms' orbitals, made orthogonal by Löwdin's method, and our own script averages over energy, so counts and shares are approximate.", "A shell's centre is the mean energy of the middle 80% of its filled states, over all its element's atoms, and its marks are the means around their 10% and 90% points. Its count includes its share of the bonds, so a formally empty shell has one too.", "Energies are from the Fermi level, and states are counted down to −12 eV, or −17 for Pr 5d, Ga 4s and Ga 4p. A shell may have gaps between its marks, so its centre is a mean and needn't be a level. Weight in a distant band can pull a mark far out, and the centre too.", "Densities of states are of both spins, and are converged to about 5%, except beside narrow peaks and in dips. Those at the Fermi level are averaged over about 0.1 eV, so beside a steep edge they take in its tail.", "The rest of the states lies in shells that aren't named, such as most elements' outer s, or in no orbital, as between the atoms. Most metals' empty p shells aren't projected on, so their neighbours' counts and shares take in part of that weight.", "The d shell of Pr is wide enough to take in part of the neighbours' states, so its weight in the filled states and at the Fermi level can be too high.", "The remaining notes are on the crystal's structure and ground state.", "Pr is calculated as trivalent, with its 4f electrons held in the core, so their moment and levels are left out. Its PAW file is pslibrary's, regenerated with an added f projector that was set by agreement with VASP."], "structure": {"cell": {"a": 4.263, "b": 4.282, "c": 15.202}, "sites": [["Pr", "1a", 0, 0, 0], ["Pr", "2s", 0.5, 0, 0.2518], ["Ni", "1d", 0.5, 0, 0.5], ["Ga", "2q", 0, 0, 0.4161], ["Ga", "2r", 0, 0.5, 0.1583], ["Ga", "2r", 0, 0.5, 0.3177], ["Ga", "2t", 0.5, 0.5, 0.0809], ["Ga", "2t", 0.5, 0.5, 0.4159]], "relaxed_in": "r²SCAN", "starting_structure": "a calculated one from the Materials Project"}, "values": {"filled_shells": {"Pr 5d": {"electrons_per_atom": 2.2, "centre_eV": -2.21, "lower_mark_eV": -7.0, "upper_mark_eV": -0.4}, "Ni 3d": {"electrons_per_atom": 8.9, "centre_eV": -2.28, "lower_mark_eV": -3.5, "upper_mark_eV": -1.4}, "Ga 4s": {"electrons_per_atom": 1.0, "centre_eV": -7.02, "lower_mark_eV": -9.8, "upper_mark_eV": -3.2}, "Ga 4p": {"electrons_per_atom": 2.2, "centre_eV": -3.27, "lower_mark_eV": -8.0, "upper_mark_eV": -0.8}}, "states_at_the_fermi_level_per_eV_per_atom": 0.25, "mean_states_per_eV_per_atom_in_ranges_from_the_fermi_level": {"−1.5 to 0 eV": 0.48, "−0.3 to 0 eV": 0.25, "0 to 0.3 eV": 0.3, "0 to 1.5 eV": 0.27}, "shares_at_the_fermi_level_percent": {"Pr 5d": 43, "Ga 4p": 41, "Ga 4s": 6, "Ni 3d": 6, "the rest": 3}, "states_at_the_fermi_level_per_eV_per_atom_of_its_element": {"Pr 5d": 0.51, "Ni 3d": 0.23, "Ga 4s": 0.023, "Ga 4p": 0.14}}, "ground_state": {"method": "r²SCAN", "program": "our DFT code", "energy_above_hull_meV_per_atom": 0, "magnetic_order_without_4f_moments": "none"}, "notes_on_the_results": {"notes": ["Within 1.5 eV of the Fermi level the density of states, per eV and atom and averaged over about 0.1 eV, is highest (0.64) at −0.85 eV. Within 1.5 eV of the Fermi level it is lowest (0.14) at +0.85 eV."]}, "run_times": {"this_property": ["Our DFT code, r²SCAN single point with density of states (14 atoms, 192 k-points, 1,200-point k-mesh for the density of states): 55 s on 16 vCPUs (AMD EPYC)."]}}